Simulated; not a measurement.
{"material": "amorphous Mg₀.₆Hf₀.₄O₀.₈₅N₀.₃₇ on SiGe", "family": "amorphous insulators on silicon, germanium and other cubic channels", "design": {"channel": "SiGe", "host": "Mg", "guest": "Hf", "share": 0.4, "nitrogen": 0.3}, "what": "one periodic stack of amorphous Mg₀.₆Hf₀.₄O₀.₈₅N₀.₃₇ and SiGe(001), with two interfaces", "formula": "Hf26Mg39Ge44N28O65Si44", "method": "A stack is periodic, with two abrupt interfaces on SiGe(001), and has no native oxide, interlayer, hydrogen or fixed charge. The insulator has just enough extra anions to take the electrons of the faces' cut bonds. The channel is an unstrained, ordered cell of eight atoms, and not a random alloy. The insulator was melted and quenched between the faces by the learned potential PET-MAD, with every mass set to 25 u, under restraints that keep the channel whole, its back bonds free of anions, the anions apart and the film unpolarised. Then r²SCAN relaxed it for up to about eight steps at one k-point, with the channel's inner planes held, and lined up the two sides by the potentials at their atoms. The insulator's edges are medians over 6 cells of the glass alone, which PET-MAD quenched and r²SCAN relaxed. They are from PBE0 with 1/ε∞ of exact exchange, in one snapshot of PET-MAD's zero-point and 300 K vibrations. The channel's edges are HSE06's at r²SCAN's lattice, with the valence edge raised as spin–orbit coupling raises r²SCAN's. The code is our DFT code, but for the channel's lattice and spin–orbit shift and the glass's ε∞, which are VASP's.", "check_against_measurements": {"summary": "This method failed its check, against internal photoemission from one group on 12 channels and photoemission from seven groups on silicon. Between channels, a change in the insulator's conduction edge over the channel's valence edge was 0.68 eV off (root mean square), where 0.5 was allowed and predicting no change gives 0.70. A change of insulator was 0.69 eV off for electrons, against 0.64, and 0.87 for holes, against 0.92. Without silica, both were about twice as far off as predicting no change. Against internal photoemission, the conduction edges of insulators other than silica lay 0.5 eV too low on silicon, on average, and 0.5 eV too high on germanium. Barriers for holes were 0.7 eV too high on average, and Al₂O₃'s and HfO₂'s on silicon 0.9 to 2.3 eV too high. Nine of the alloy channels weren't compared, SiGe among them. The channel's gap, which the barrier for electrons subtracts, is unchecked, as are the density, the permittivity and the bonds.", "properties": {}}, "caveats": ["The potential feels no long-range field, and it sets where the ions near the interface end up, and so the interface's dipole. Melting eight pairs again in r²SCAN moved their mean barriers by up to 0.7 eV, and the standard errors leave that out.", "A stack has a gap if r²SCAN gives it over 0.3 eV at its one k-point. The others are averaged in, and the mean is unsound if they are the majority.", "By our own rule, a cell is partly crystallised if its cations' strongest Bragg peak is over half a perfect crystal's. Glassy ones have 0.15 to 0.4 of it, and some lie between.", "The hybrid's gaps of these glasses can miss those of real films by about 2 eV either way. Silica's is 9.9 eV against a measured 8.9 (Afanas'ev and Stesmans, 2000)."], "this_stack": {"electron_barrier_ev": 1.194, "hole_barrier_ev": 2.243, "r2scan_gap_at_one_k_point_ev": 1.038}, "mean_of_all_stacks": {"electron_barrier_ev": 1.57, "hole_barrier_ev": 1.868, "percent_with_a_gap": 70.0}, "partly_crystallised": false, "strongest_bragg_peak_of_the_cations": 0.183, "mean_atom_of_the_channel_faces": {"bonds_to_insulator_anions": 2.0, "bonds_to_insulator_cations": 0.25, "bonds_along_the_face": 0.0, "share_with_under_four_bonds": 0.0}, "largest_force_left_ev_angstrom": 0.059, "quench_ps": 14.1, "structure_from_learned_potential": {"lattice_angstrom": [[11.106, 0.0, 0.0], [0.0, 11.106, 0.0], [0.0, 0.0, 32.475]], "sites_fractional": [["Si", 0.022, 0.0308, 0.43], ["Ge", 0.2087, 0.2615, 0.4285], ["Si", 0.926, 0.477, 0.4378], ["Ge", 0.2648, 0.7559, 0.433], ["Si", 0.4602, 0.9852, 0.4323], ["Ge", 0.7635, 0.2428, 0.4192], ["Si", 0.5221, 0.5041, 0.4275], ["Ge", 0.716, 0.735, 0.43], ["Si", 0.0899, 0.3906, 0.3867], ["Ge", 0.3621, 0.1322, 0.3892], ["Si", 0.12, 0.8752, 0.3907], ["Ge", 0.3813, 0.6207, 0.3872], ["Si", 0.6188, 0.3661, 0.3826], ["Ge", 0.8911, 0.1178, 0.3794], ["Si", 0.6025, 0.8786, 0.3883], ["Ge", 0.8648, 0.6234, 0.3876], ["Si", 0.0044, 0.2532, 0.3399], ["Ge", 0.2427, 0.9987, 0.3444], ["Si", 0.9999, 0.7483, 0.3458], ["Ge", 0.2406, 0.4986, 0.345], ["Si", 0.4942, 0.244, 0.3427], ["Ge", 0.7429, 0.9948, 0.3437], ["Si", 0.4995, 0.7481, 0.3426], ["Ge", 0.7434, 0.4981, 0.3418], ["Si", 0.1223, 0.125, 0.2992], ["Ge", 0.3778, 0.375, 0.2992], ["Si", 0.1223, 0.625, 0.2992], ["Ge", 0.3778, 0.875, 0.2992], ["Si", 0.6223, 0.125, 0.2992], ["Ge", 0.8778, 0.375, 0.2992], ["Si", 0.6223, 0.625, 0.2992], ["Ge", 0.8778, 0.875, 0.2992], ["Si", 0.0027, 0.0, 0.2565], ["Ge", 0.2472, 0.25, 0.2565], ["Si", 0.0027, 0.5, 0.2565], ["Ge", 0.2472, 0.75, 0.2565], ["Si", 0.5027, 0.0, 0.2565], ["Ge", 0.7472, 0.25, 0.2565], ["Si", 0.5027, 0.5, 0.2565], ["Ge", 0.7472, 0.75, 0.2565], ["Si", 0.1223, 0.375, 0.2137], ["Ge", 0.3778, 0.125, 0.2137], ["Si", 0.1223, 0.875, 0.2137], ["Ge", 0.3778, 0.625, 0.2137], ["Si", 0.6223, 0.375, 0.2137], ["Ge", 0.8778, 0.125, 0.2137], ["Si", 0.6223, 0.875, 0.2137], ["Ge", 0.8778, 0.625, 0.2137], ["Si", 0.0027, 0.25, 0.171], ["Ge", 0.2472, 0.0, 0.171], ["Si", 0.0027, 0.75, 0.171], ["Ge", 0.2472, 0.5, 0.171], ["Si", 0.5027, 0.25, 0.171], ["Ge", 0.7472, 0.0, 0.171], ["Si", 0.5027, 0.75, 0.171], ["Ge", 0.7472, 0.5, 0.171], ["Si", 0.1223, 0.125, 0.1282], ["Ge", 0.3778, 0.375, 0.1282], ["Si", 0.1223, 0.625, 0.1282], ["Ge", 0.3778, 0.875, 0.1282], ["Si", 0.6223, 0.125, 0.1282], ["Ge", 0.8778, 0.375, 0.1282], ["Si", 0.6223, 0.625, 0.1282], ["Ge", 0.8778, 0.875, 0.1282], ["Si", 0.0066, 0.9989, 0.0871], ["Ge", 0.2509, 0.2568, 0.0824], ["Si", 0.0032, 0.4972, 0.0848], ["Ge", 0.2601, 0.7452, 0.0865], ["Si", 0.5106, 0.9906, 0.0838], ["Ge", 0.7576, 0.2428, 0.0846], ["Si", 0.509, 0.4931, 0.0856], ["Ge", 0.7535, 0.7472, 0.0823], ["Si", 0.1237, 0.3897, 0.0379], ["Ge", 0.4039, 0.1351, 0.0439], ["Si", 0.1411, 0.8836, 0.0485], ["Ge", 0.3949, 0.6242, 0.0438], ["Si", 0.636, 0.3726, 0.0429], ["Ge", 0.8939, 0.1198, 0.0413], ["Si", 0.6266, 0.863, 0.0361], ["Ge", 0.8957, 0.6267, 0.0392], ["Si", 0.0275, 0.2335, 0.9969], ["Ge", 0.2494, 0.0326, 0.0057], ["Si", 0.0528, 0.748, 0.0045], ["Ge", 0.2419, 0.5484, 0.9977], ["Si", 0.556, 0.2257, 0.9982], ["Ge", 0.7495, 0.0094, 0.9974], ["Si", 0.5263, 0.7088, 0.992], ["Ge", 0.7354, 0.5179, 0.9983], ["Mg", 0.4182, 0.9564, 0.5152], ["O", 0.6346, 0.4916, 0.7863], ["N", 0.3356, 0.1803, 0.6481], ["Mg", 0.5997, 0.5002, 0.5067], ["Mg", 0.8033, 0.4774, 0.801], ["Hf", 0.799, 0.5663, 0.5997], ["O", 0.2414, 0.9737, 0.6066], ["N", 0.8864, 0.4415, 0.8653], ["O", 0.9124, 0.7071, 0.5676], ["N", 0.2888, 0.8168, 0.6793], ["O", 0.506, 0.048, 0.4747], ["O", 0.913, 0.44, 0.5803], ["Mg", 0.6415, 0.6417, 0.751], ["Mg", 0.7902, 0.241, 0.937], ["O", 0.7898, 0.9554, 0.9456], ["Mg", 0.3071, 0.9783, 0.7673], ["Hf", 0.2991, 0.3305, 0.6761], ["N", 0.8637, 0.6902, 0.8976], ["O", 0.4198, 0.3214, 0.7263], ["O", 0.7642, 0.0053, 0.6224], ["O", 0.7679, 0.7993, 0.4778], ["Mg", 0.6946, 0.3036, 0.6591], ["Mg", 0.6551, 0.0244, 0.9133], ["O", 0.6372, 0.6365, 0.8639], ["Mg", 0.8482, 0.6646, 0.5113], ["Mg", 0.6201, 0.1775, 0.5011], ["N", 0.8396, 0.3575, 0.4478], ["N", 0.9709, 0.2555, 0.9492], ["N", 0.4912, 0.7035, 0.6244], ["Mg", 0.8714, 0.7306, 0.7651], ["O", 0.4687, 0.2635, 0.8102], ["O", 0.1529, 0.255, 0.7916], ["O", 0.5097, 0.5949, 0.7148], ["O", 0.7208, 0.1313, 0.4554], ["O", 0.2693, 0.8103, 0.7807], ["Hf", 0.3284, 0.8092, 0.6171], ["Hf", 0.6037, 0.0392, 0.5904], ["N", 0.9847, 0.8071, 0.727], ["N", 0.613, 0.5946, 0.9674], ["O", 0.0965, 0.5253, 0.9077], ["O", 0.01, 0.1699, 0.859], ["O", 0.8483, 0.3544, 0.684], ["Mg", 0.5882, 0.3492, 0.5795], ["Hf", 0.7544, 0.7735, 0.8467], ["Mg", 0.119, 0.1665, 0.7396], ["N", 0.3051, 0.0079, 0.9523], ["Mg", 0.4778, 0.4644, 0.7563], ["Hf", 0.3768, 0.1637, 0.9269], ["Hf", 0.2396, 0.626, 0.7984], ["O", 0.662, 0.2099, 0.6085], ["O", 0.4162, 0.5546, 0.8892], ["Mg", 0.7844, 0.0545, 0.6804], ["O", 0.7995, 0.4381, 0.9514], ["Mg", 0.1312, 0.5094, 0.4891], ["O", 0.4233, 0.5752, 0.5423], ["N", 0.9428, 0.1368, 0.7153], ["O", 0.6489, 0.8644, 0.5687], ["N", 0.6949, 0.5978, 0.5488], ["N", 0.8384, 0.2547, 0.8045], ["Hf", 0.5165, 0.1767, 0.7517], ["Mg", 0.8948, 0.5122, 0.7014], ["O", 0.3935, 0.5398, 0.8024], ["O", 0.1268, 0.7252, 0.8384], ["Hf", 0.9993, 0.3306, 0.8256], ["O", 0.4534, 0.0826, 0.5566], ["Mg", 0.6911, 0.9412, 0.7607], ["O", 0.9401, 0.6107, 0.6514], ["O", 0.8514, 0.922, 0.8658], ["O", 0.1402, 0.3168, 0.7071], ["Mg", 0.0368, 0.1104, 0.5118], ["Hf", 0.014, 0.5987, 0.8586], ["N", 0.6609, 0.1376, 0.9733], ["Mg", 0.9716, 0.9791, 0.7442], ["O", 0.4107, 0.0562, 0.7283], ["N", 0.259, 0.2596, 0.8906], ["Mg", 0.9759, 0.4266, 0.932], ["O", 0.1163, 0.1337, 0.4511], ["N", 0.1991, 0.6086, 0.7371], ["O", 0.663, 0.4585, 0.6283], ["N", 0.4375, 0.7661, 0.9543], ["O", 0.6136, 0.4036, 0.8852], ["N", 0.2239, 0.6744, 0.594], ["O", 0.8452, 0.992, 0.7864], ["O", 0.1035, 0.8906, 0.9037], ["Mg", 0.8359, 0.1568, 0.5766], ["N", 0.4982, 0.1062, 0.8864], ["Mg", 0.4869, 0.4616, 0.9392], ["Hf", 0.2952, 0.2186, 0.8293], ["Hf", 0.548, 0.7076, 0.566], ["O", 0.4014, 0.8196, 0.55], ["O", 0.2219, 0.6721, 0.4781], ["Hf", 0.2655, 0.8363, 0.9357], ["O", 0.6633, 0.3405, 0.5245], ["O", 0.5013, 0.9606, 0.6355], ["N", 0.4037, 0.3424, 0.5712], ["O", 0.9542, 0.9951, 0.4724], ["N", 0.1126, 0.488, 0.8173], ["Hf", 0.0658, 0.0209, 0.6067], ["Mg", 0.5264, 0.5038, 0.8399], ["O", 0.7928, 0.6409, 0.7201], ["O", 0.9569, 0.99, 0.5583], ["O", 0.2282, 0.3557, 0.472], ["N", 0.9536, 0.5356, 0.4847], ["Mg", 0.8428, 0.3761, 0.5113], ["O", 0.9638, 0.8331, 0.9783], ["Mg", 0.0499, 0.695, 0.6092], ["N", 0.2995, 0.0396, 0.8257], ["Hf", 0.3269, 0.1826, 0.586], ["O", 0.1824, 0.374, 0.6218], ["O", 0.7427, 0.1553, 0.8824], ["Mg", 0.9987, 0.2622, 0.6707], ["O", 0.4778, 0.2867, 0.9594], ["O", 0.6189, 0.6042, 0.4497], ["Mg", 0.5394, 0.554, 0.6561], ["O", 0.316, 0.4695, 0.9582], ["O", 0.3689, 0.4904, 0.6543], ["Mg", 0.1151, 0.4425, 0.7525], ["Hf", 0.0541, 0.3222, 0.5762], ["Hf", 0.9284, 0.8514, 0.9192], ["O", 0.697, 0.781, 0.7863], ["O", 0.6067, 0.8684, 0.8749], ["Mg", 0.2004, 0.8812, 0.8455], ["Hf", 0.4884, 0.7228, 0.8968], ["Hf", 0.465, 0.9747, 0.8463], ["O", 0.1512, 0.994, 0.742], ["N", 0.9746, 0.8712, 0.6327], ["Hf", 0.7531, 0.525, 0.8977], ["N", 0.6707, 0.1864, 0.7165], ["Mg", 0.7817, 0.9863, 0.4854], ["O", 0.7304, 0.8917, 0.7001], ["N", 0.1735, 0.6938, 0.9769], ["O", 0.9402, 0.2436, 0.5333], ["Mg", 0.3674, 0.015, 0.6715], ["O", 0.3663, 0.8812, 0.4549], ["N", 0.9896, 0.1865, 0.6166], ["Hf", 0.8755, 0.7725, 0.6778], ["O", 0.1467, 0.1486, 0.9852], ["O", 0.1638, 0.1653, 0.5566], ["O", 0.8689, 0.6469, 0.8159], ["Hf", 0.1688, 0.7988, 0.7266], ["O", 0.7499, 0.7382, 0.6292], ["Hf", 0.3004, 0.4951, 0.5924], ["Mg", 0.5991, 0.2433, 0.8582], ["Hf", 0.837, 0.8676, 0.5866], ["Mg", 0.2571, 0.4617, 0.9019], ["Mg", 0.345, 0.6364, 0.6944], ["Mg", 0.3539, 0.3995, 0.5116], ["Mg", 0.6095, 0.8303, 0.653], ["Hf", 0.8562, 0.0958, 0.8376], ["O", 0.183, 0.4532, 0.5447], ["Mg", 0.2881, 0.6941, 0.5327], ["O", 0.4747, 0.4366, 0.4688], ["N", 0.355, 0.8313, 0.8775], ["O", 0.9334, 0.425, 0.7576], ["O", 0.7173, 0.0705, 0.5384], ["Hf", 0.8315, 0.2565, 0.7399], ["O", 0.5648, 0.0289, 0.7945], ["Mg", 0.0969, 0.1734, 0.9132]]}, "structure_after_r2scan": {"lattice_angstrom": [[11.106, 0.0, 0.0], [0.0, 11.106, 0.0], [0.0, 0.0, 32.475]], "sites_fractional": [["Si", 0.0264, 0.0329, 0.429], ["Ge", 0.2141, 0.2619, 0.4286], ["Si", 0.9213, 0.4815, 0.4377], ["Ge", 0.2624, 0.7593, 0.4313], ["Si", 0.4606, 0.9853, 0.4309], ["Ge", 0.7599, 0.2505, 0.4214], ["Si", 0.5276, 0.5094, 0.4241], ["Ge", 0.7198, 0.741, 0.4273], ["Si", 0.0874, 0.3863, 0.3883], ["Ge", 0.3657, 0.136, 0.3891], ["Si", 0.121, 0.8769, 0.3895], ["Ge", 0.3787, 0.6228, 0.387], ["Si", 0.6197, 0.3662, 0.3811], ["Ge", 0.8908, 0.1271, 0.3814], ["Si", 0.6033, 0.881, 0.3873], ["Ge", 0.8678, 0.628, 0.3867], ["Si", 0.0049, 0.2537, 0.3394], ["Ge", 0.2451, 0.0009, 0.344], ["Si", 0.0012, 0.7501, 0.3445], ["Ge", 0.2385, 0.4971, 0.3453], ["Si", 0.4952, 0.2457, 0.3415], ["Ge", 0.7457, 0.9988, 0.344], ["Si", 0.4992, 0.7482, 0.3422], ["Ge", 0.7457, 0.4992, 0.3413], ["Si", 0.1223, 0.125, 0.2992], ["Ge", 0.3778, 0.375, 0.2992], ["Si", 0.1223, 0.625, 0.2992], ["Ge", 0.3778, 0.875, 0.2992], ["Si", 0.6223, 0.125, 0.2992], ["Ge", 0.8778, 0.375, 0.2992], ["Si", 0.6223, 0.625, 0.2992], ["Ge", 0.8778, 0.875, 0.2992], ["Si", 0.0027, 0.0, 0.2565], ["Ge", 0.2472, 0.25, 0.2565], ["Si", 0.0027, 0.5, 0.2565], ["Ge", 0.2472, 0.75, 0.2565], ["Si", 0.5027, 0.0, 0.2565], ["Ge", 0.7472, 0.25, 0.2565], ["Si", 0.5027, 0.5, 0.2565], ["Ge", 0.7472, 0.75, 0.2565], ["Si", 0.1223, 0.375, 0.2137], ["Ge", 0.3778, 0.125, 0.2137], ["Si", 0.1223, 0.875, 0.2137], ["Ge", 0.3778, 0.625, 0.2137], ["Si", 0.6223, 0.375, 0.2137], ["Ge", 0.8778, 0.125, 0.2137], ["Si", 0.6223, 0.875, 0.2137], ["Ge", 0.8778, 0.625, 0.2137], ["Si", 0.0027, 0.25, 0.171], ["Ge", 0.2472, 0.0, 0.171], ["Si", 0.0027, 0.75, 0.171], ["Ge", 0.2472, 0.5, 0.171], ["Si", 0.5027, 0.25, 0.171], ["Ge", 0.7472, 0.0, 0.171], ["Si", 0.5027, 0.75, 0.171], ["Ge", 0.7472, 0.5, 0.171], ["Si", 0.1223, 0.125, 0.1282], ["Ge", 0.3778, 0.375, 0.1282], ["Si", 0.1223, 0.625, 0.1282], ["Ge", 0.3778, 0.875, 0.1282], ["Si", 0.6223, 0.125, 0.1282], ["Ge", 0.8778, 0.375, 0.1282], ["Si", 0.6223, 0.625, 0.1282], ["Ge", 0.8778, 0.875, 0.1282], ["Si", 0.0045, 0.9998, 0.0871], ["Ge", 0.2486, 0.257, 0.0825], ["Si", 0.0003, 0.4969, 0.0847], ["Ge", 0.257, 0.7466, 0.0867], ["Si", 0.5072, 0.9919, 0.0836], ["Ge", 0.755, 0.2432, 0.0846], ["Si", 0.5058, 0.4942, 0.0857], ["Ge", 0.7511, 0.7479, 0.0826], ["Si", 0.1163, 0.3841, 0.0375], ["Ge", 0.3958, 0.1328, 0.0426], ["Si", 0.1337, 0.8798, 0.0479], ["Ge", 0.3867, 0.6216, 0.0437], ["Si", 0.6293, 0.3695, 0.0426], ["Ge", 0.8871, 0.1172, 0.0406], ["Si", 0.6197, 0.8598, 0.0361], ["Ge", 0.8889, 0.6247, 0.0392], ["Si", 0.0194, 0.2275, 0.9958], ["Ge", 0.242, 0.0265, 0.0044], ["Si", 0.0437, 0.7444, 0.004], ["Ge", 0.2322, 0.5424, 0.9982], ["Si", 0.5475, 0.2234, 0.9973], ["Ge", 0.7408, 0.0053, 0.9974], ["Si", 0.516, 0.7066, 0.9924], ["Ge", 0.7275, 0.5151, 0.9984], ["Mg", 0.4137, 0.9591, 0.5143], ["O", 0.6228, 0.4834, 0.7865], ["N", 0.374, 0.188, 0.6436], ["Mg", 0.6494, 0.4734, 0.4949], ["Mg", 0.7883, 0.4576, 0.8017], ["Hf", 0.7933, 0.5582, 0.5973], ["O", 0.2367, 0.9715, 0.6171], ["N", 0.8792, 0.4294, 0.866], ["O", 0.9048, 0.7004, 0.5669], ["N", 0.2811, 0.7897, 0.6796], ["O", 0.5095, 0.0434, 0.4737], ["O", 0.906, 0.4259, 0.5779], ["Mg", 0.6346, 0.6296, 0.7494], ["Mg", 0.7814, 0.2286, 0.9364], ["O", 0.7796, 0.9501, 0.9453], ["Mg", 0.3034, 0.9619, 0.7662], ["Hf", 0.301, 0.3209, 0.6735], ["N", 0.853, 0.6824, 0.8964], ["O", 0.414, 0.3156, 0.7253], ["O", 0.7461, 0.9851, 0.6246], ["O", 0.7707, 0.7987, 0.476], ["Mg", 0.6864, 0.291, 0.6583], ["Mg", 0.6427, 0.0136, 0.9123], ["O", 0.6261, 0.628, 0.8643], ["Mg", 0.8492, 0.6646, 0.5101], ["Mg", 0.6209, 0.1664, 0.5031], ["N", 0.8105, 0.3824, 0.4503], ["N", 0.9619, 0.246, 0.9479], ["N", 0.4865, 0.6882, 0.6188], ["Mg", 0.8632, 0.7097, 0.7649], ["O", 0.4576, 0.2462, 0.8085], ["O", 0.1465, 0.2467, 0.789], ["O", 0.5021, 0.5817, 0.7137], ["O", 0.7255, 0.1333, 0.457], ["O", 0.2679, 0.7925, 0.7793], ["Hf", 0.3258, 0.8003, 0.619], ["Hf", 0.5959, 0.0298, 0.5902], ["N", 0.9755, 0.7906, 0.7271], ["N", 0.6028, 0.5914, 0.9689], ["O", 0.0876, 0.5192, 0.9079], ["O", 0.0019, 0.1592, 0.8564], ["O", 0.8389, 0.3385, 0.6854], ["Mg", 0.5929, 0.3499, 0.5773], ["Hf", 0.7433, 0.7608, 0.846], ["Mg", 0.1162, 0.1478, 0.7382], ["N", 0.2932, 0.0004, 0.9507], ["Mg", 0.4688, 0.4552, 0.7568], ["Hf", 0.3692, 0.1572, 0.9269], ["Hf", 0.2288, 0.6119, 0.7982], ["O", 0.6618, 0.2012, 0.6062], ["O", 0.4079, 0.5454, 0.8901], ["Mg", 0.7746, 0.0373, 0.6812], ["O", 0.792, 0.4356, 0.9518], ["Mg", 0.1342, 0.5077, 0.489], ["O", 0.3962, 0.5775, 0.5383], ["N", 0.9359, 0.1197, 0.7153], ["O", 0.6399, 0.8526, 0.5681], ["N", 0.6893, 0.5845, 0.5452], ["N", 0.8192, 0.2478, 0.8051], ["Hf", 0.5015, 0.1651, 0.7492], ["Mg", 0.8922, 0.4967, 0.7006], ["O", 0.3812, 0.5232, 0.8032], ["O", 0.1089, 0.7175, 0.8345], ["Hf", 0.9887, 0.3229, 0.8236], ["O", 0.4527, 0.0874, 0.5546], ["Mg", 0.6781, 0.9272, 0.7599], ["O", 0.936, 0.5977, 0.6502], ["O", 0.8381, 0.9125, 0.8642], ["O", 0.1394, 0.2944, 0.7033], ["Mg", 0.0418, 0.0957, 0.5127], ["Hf", 0.0044, 0.5887, 0.8583], ["N", 0.651, 0.1323, 0.9734], ["Mg", 0.9624, 0.9624, 0.7453], ["O", 0.3828, 0.0588, 0.7245], ["N", 0.2504, 0.2494, 0.8901], ["Mg", 0.9674, 0.4178, 0.9311], ["O", 0.1242, 0.1312, 0.4508], ["N", 0.1891, 0.5881, 0.7375], ["O", 0.6603, 0.4499, 0.6276], ["N", 0.4273, 0.7603, 0.954], ["O", 0.6079, 0.3937, 0.883], ["N", 0.2152, 0.6736, 0.592], ["O", 0.8293, 0.9907, 0.7848], ["O", 0.0924, 0.8806, 0.9026], ["Mg", 0.8242, 0.1664, 0.5732], ["N", 0.485, 0.097, 0.8852], ["Mg", 0.4749, 0.4604, 0.9418], ["Hf", 0.2846, 0.2067, 0.8287], ["Hf", 0.5375, 0.6964, 0.5602], ["O", 0.3944, 0.8213, 0.5479], ["O", 0.2148, 0.6779, 0.4761], ["Hf", 0.2538, 0.8276, 0.9354], ["O", 0.6817, 0.3219, 0.526], ["O", 0.4894, 0.9422, 0.633], ["N", 0.41, 0.3505, 0.5665], ["O", 0.9586, 0.9919, 0.4708], ["N", 0.1049, 0.475, 0.8188], ["Hf", 0.0611, 0.0134, 0.6067], ["Mg", 0.5168, 0.4963, 0.8405], ["O", 0.7869, 0.6216, 0.7194], ["O", 0.9599, 0.9746, 0.5572], ["O", 0.2413, 0.3608, 0.4709], ["N", 0.9575, 0.5352, 0.4847], ["Mg", 0.8599, 0.3745, 0.513], ["O", 0.9553, 0.826, 0.9764], ["Mg", 0.0422, 0.6918, 0.6091], ["N", 0.2847, 0.0285, 0.8249], ["Hf", 0.3296, 0.1968, 0.5839], ["O", 0.1973, 0.3453, 0.6166], ["O", 0.7317, 0.1443, 0.8824], ["Mg", 0.9879, 0.2444, 0.6712], ["O", 0.4733, 0.2831, 0.9575], ["O", 0.6258, 0.6092, 0.4444], ["Mg", 0.532, 0.5454, 0.6543], ["O", 0.3042, 0.4611, 0.9586], ["O", 0.3582, 0.4841, 0.6525], ["Mg", 0.1164, 0.4168, 0.7525], ["Hf", 0.0536, 0.311, 0.5752], ["Hf", 0.9164, 0.8447, 0.9179], ["O", 0.6911, 0.7681, 0.7853], ["O", 0.5941, 0.8597, 0.8738], ["Mg", 0.1866, 0.8703, 0.8452], ["Hf", 0.4781, 0.715, 0.8967], ["Hf", 0.4497, 0.9634, 0.8456], ["O", 0.1424, 0.9741, 0.7425], ["N", 0.9652, 0.8642, 0.6327], ["Hf", 0.7443, 0.514, 0.8972], ["N", 0.66, 0.1683, 0.7159], ["Mg", 0.7862, 0.983, 0.4846], ["O", 0.7215, 0.8735, 0.6999], ["N", 0.1642, 0.6872, 0.9771], ["O", 0.948, 0.2337, 0.5303], ["Mg", 0.3594, 0.019, 0.6656], ["O", 0.3622, 0.8854, 0.4526], ["N", 0.9806, 0.1771, 0.6154], ["Hf", 0.8675, 0.7587, 0.6773], ["O", 0.1378, 0.142, 0.9848], ["O", 0.1631, 0.1501, 0.5572], ["O", 0.8557, 0.6283, 0.8161], ["Hf", 0.1609, 0.7819, 0.7266], ["O", 0.7454, 0.724, 0.6279], ["Hf", 0.2943, 0.496, 0.5889], ["Mg", 0.5905, 0.2339, 0.8572], ["Hf", 0.8307, 0.8631, 0.5857], ["Mg", 0.2474, 0.4527, 0.9017], ["Mg", 0.3343, 0.6172, 0.6959], ["Mg", 0.3747, 0.4138, 0.5078], ["Mg", 0.6071, 0.8189, 0.6481], ["Hf", 0.8447, 0.0883, 0.8373], ["O", 0.1665, 0.4466, 0.5459], ["Mg", 0.2729, 0.7046, 0.5317], ["O", 0.4971, 0.4352, 0.4661], ["N", 0.3426, 0.8198, 0.8768], ["O", 0.9322, 0.4027, 0.7592], ["O", 0.7198, 0.0541, 0.5393], ["Hf", 0.8212, 0.2366, 0.7403], ["O", 0.5372, 0.0056, 0.7901], ["Mg", 0.0885, 0.1631, 0.9118]]}, "definitions": "The barrier for holes is the channel's valence edge less the insulator's, and that for electrons is the insulator's conduction edge less the channel's. By our own rule, the glass's valence edge passes over one filled level for every 20 anions, which in oxides usually puts it 0.2 to 0.7 eV under the highest, and with nitrogen can put it further. Its conduction edge passes over up to as many empty levels that are spread over fewer than ten atoms.", "run_times": ["r²SCAN and HSE06 on the channel's crystal in our DFT code (8 atoms): 40 s on 16 vCPUs (AMD EPYC).", "melt, quench and vibrations of the glass with PET-MAD, 6 runs (122 atoms): 2,078 to 2,417 s each on 4 vCPUs (AMD EPYC).", "r²SCAN relaxation of the glass in our DFT code, 6 runs (122 atoms): 138 to 551 s each on 16 vCPUs (AMD EPYC).", "levels of the glass in our DFT code, once with HSE06 and twice with dielectric-dependent PBE0, 6 runs (122 atoms): 634 to 1,197 s each on 16 vCPUs (AMD EPYC).", "melt and quench of the insulator on the channel with PET-MAD, 10 runs (246 atoms): 871 to 1,387 s each on 16 vCPUs (AMD EPYC, Intel Xeon).", "r²SCAN relaxation of the stack in our DFT code, 10 runs (246 atoms): 248 to 1,042 s each on 16 vCPUs (AMD EPYC, Intel Xeon)."]}